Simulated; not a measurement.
{"formula": "AgCd2InS4", "space_group": "I-42m", "property": "refractive index and optical absorption", "method": {"name": "r²SCAN+rVV10 by independent particles, moved to HSE06's gap, without excitons, local fields, phonons or spin–orbit coupling", "program": "dft", "known_error": "In our tests on 54 crystals with direct gaps over 1.2 eV, it missed the refractive index measured below the gap by 3% on average, while Abbe numbers were about a quarter too high, and absorption near the edge was often only half the measured."}, "notes": ["The onsets share the error of HSE06's gap. In our tests on 80 compounds of Cu or Ag, HSE06 missed the measured gap by 0.35 eV on average, and was usually too narrow.", "The remaining notes are on the crystal's structure and ground state.", "r²SCAN+rVV10 puts Cu's and Ag's filled d levels too high, so such a compound's gap is typically 0.6 to 1.1 eV too narrow, and can close."], "structure": {"cell": {"a": 5.868, "c": 11.449}, "sites": [["Ag", "2a", 0, 0, 0], ["Cd", "4d", 0, 0.5, 0.25], ["In", "2b", 0, 0, 0.5], ["S", "8i", 0.2444, 0.2444, 0.377]], "relaxed_in": "r²SCAN+rVV10", "starting_structure": "a calculated one from the Alexandria database"}, "values": {"refractive_index_at_long_wavelengths": 2.38, "electronic_permittivity": 5.66, "refractive_index_at_589_nm": 2.62, "refractive_index_at_589_nm_by_polarisation": {"across c": 2.65, "along c": 2.57}, "birefringence_at_long_wavelengths": 0.019, "birefringence_at_589_nm": 0.083, "abbe_number": null, "onset_of_direct_absorption_at_1_per_μm_eV": 1.86, "onset_above_band_gap_eV": 0.1, "onset_of_direct_absorption_at_10_per_μm_eV": 3.17, "direct_absorption_at_589_nm_per_μm": 4.2, "efficiency_of_an_ideal_solar_cell_0.5_μm_thick_by_direct_absorption_percent": 25.1}, "ground_state": {"method": "r²SCAN+rVV10", "program": "dft", "energy_above_hull_meV_per_atom": 5, "magnetic_order": "none"}, "notes_on_the_results": {"notes": ["Every transition is moved up by 0.68 eV, which makes the least direct gap 1.76 eV, as in HSE06. That is also its band gap.", "The transition across r²SCAN+rVV10's least direct gap, at Γ, is allowed: its Kane energy 2|p|²/m is 2.1 eV, as a mean over polarisations (0.00 across c and 6.2 along c). Another strong transition lies only 0.12 eV higher, and isn't counted.", "Some polarisation reaches 1 per μm at 1.77 eV, and at 1.89 eV all of them do, a spread of 0.12 eV. By axis, it is first reached at 1.89 eV across c and 1.77 eV along c.", "Up to 9 eV, the mean ε₂, smoothed, has peaks of 4.1 at 4.1 eV and 8.0 at 7.3 eV.", "Light of 589 nm lies above the direct gap, so the index there is the real part of a complex one, which we haven't tested and which can change fast with the wavelength. The mean index doesn't rise from 656 nm to 486, where it is 2.66 and 2.57, so it has no Abbe number.", "Sunlight (AM1.5G) offers 20.8 mA/cm² above the band gap of 1.76 eV, of which a film 500 nm thick on a mirror, with no reflection at its front, absorbs 18.7. With only the radiative loss of a perfect absorber with that gap, a film's efficiency would be 25.1%."]}, "run_times": {"this_property": ["HSE06 single point (8 atoms, 75 k-points): 62 s on 16 vCPUs (AMD EPYC).", "r²SCAN+rVV10 single point with independent-particle optics, 2 runs (8 atoms, 5×5×5 k-mesh): 22 s (1 k-point for the optics, 13 empty bands) and 2.3 min (37 empty bands) on 4 vCPUs (AMD EPYC).", "Together these used 27 vCPU-minutes."]}}